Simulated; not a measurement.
{"formula": "Zn2P2S6", "space_group": "C2/m", "property": "point defect", "of": {"defect": "interstitial H"}, "method": {"name": "DD-RSH-CAM supercell at one k-point, with the atoms held where r²SCAN+rVV10 left them after a search in PBEsol, and corrected for its size", "program": "VASP 6.6.1, with our DFT code for the band gap and the permittivities, and pydefect 0.10.1 for the correction", "known_error": "Hydrogen's levels were 0.13 eV from measured ones on average in eight semiconductors, though in wide gaps it came out deep where a shallow state is also seen."}, "notes": ["Charges from +1 to −1 were calculated, in a supercell of 50 atoms whose images lie 10.2 Å apart. There, at one mean-value k-point, away from Γ, VASP relaxed 14 defect structures with PBEsol, and then, with r²SCAN+rVV10, the best at each charge that the defect held. A relaxation stops, often at its first step in the second functional, once it is predicted to gain under 4 meV more in the first or 8 meV in the second, and that gain is counted. One that runs out of steps may have up to 50 meV left. The size correction (after Kumagai and Oba) uses a static permittivity of 5.0 to 18.0 by axis.", "Only its likeliest places were calculated, so a lower one may have been missed. Only the nearest neighbours are listed, so longer bonds may be left out.", "The remaining notes are on the crystal's structure and ground state.", "The gap in r²SCAN+rVV10 is typically 20 to 30% too narrow, by our tests."], "structure": {"cell": {"a": 5.946, "b": 10.297, "c": 6.758, "beta": 106.93}, "sites": [["Zn", "4g", 0, 0.1674, 0], ["P", "4i", 0.4434, 0, 0.8303], ["S", "4i", 0.2505, 0, 0.2462], ["S", "8j", 0.2474, 0.3345, 0.2474]], "relaxed_in": "r²SCAN+rVV10", "starting_structure": "a calculated one from the Materials Project"}, "values": {"host_band_gap_eV": 3.71, "stable_charges": [1, -1], "transition_levels": [{"charges": "+1/-1", "above_valence_band_eV": 2.06, "below_conduction_band_eV": 1.65}]}, "ground_state": {"method": "r²SCAN+rVV10", "program": "our DFT code", "energy_above_hull_meV_per_atom": 0, "magnetic_order": "none"}, "notes_on_the_results": {"notes": ["VASP then ran DD-RSH-CAM on three of the defect's structures and on the perfect cell, with the atoms held. Those are the states that were stable in r²SCAN or might become so, and the hybrid hasn't tested any other charge. The valence-band top is the perfect cell's highest level, moved by r²SCAN's step from its k-point to the true top, and the gap of 3.7 eV is DD-RSH-CAM's by our DFT code. DD-RSH-CAM's share of exact exchange falls from 100% at short range to 17% at long range, which is the inverse of the crystal's electronic permittivity, and is half way between at 0.4 Å.", "As the Fermi level rises through the gap, the defect's charge goes from +1 to −1. (+1/−1) lies 2.06 eV above the valence-band top and 1.65 eV below the conduction-band bottom. It takes more than one electron at once (negative U), and there the charge 0 lies 0.73 eV higher.", "Counting from the valence-band top, the study from r²SCAN+rVV10's energies, in HSE06's gap of 3.2 eV, has (+1/−1) at 1.66 eV. That puts (+1/−1) 1.52 eV below HSE06's conduction-band bottom.", "At a charge of +1, it has 1 S at 1.35 Å. At a charge of −1, it has 1 P at 1.39 Å."]}, "run_times": {"this_property": ["Our DFT code, r²SCAN DFPT permittivity and Born charges with their ground state (10 atoms, 84 k-points, further k-points of its own for the field's response): 21 s on 16 vCPUs (AMD EPYC).", "Our DFT code, RPA@r²SCAN dielectric matrix at one q-point with its ground state (10 atoms, 3 k-points, 826 empty bands, 150 eV screening cutoff): 10 s on 16 vCPUs (AMD EPYC).", "Our DFT code, DD-RSH-CAM single point (10 atoms, 48 k-points): 54 s on 16 vCPUs (Intel Xeon).", "Our DFT code, DD-RSH-CAM's screened stand-in single point with band energies (10 atoms, 48 k-points, bands at 6 k-points): 73 s on 16 vCPUs (AMD EPYC).", "Our DFT code, r²SCAN single point, 2 runs (10 atoms): 4 s (48 k-points) and 12 s (192 k-points) on 4 vCPUs.", "Our DFT code, r²SCAN single point with band energies, 3 runs (10 atoms, 48 k-points): from 10 s (bands at 54 k-points) to 14 s (bands at 119 k-points) on 4 vCPUs, summing to 37 s.", "Our DFT code, HSE06 single point with band energies (10 atoms, 48 k-points, bands at 6 k-points): 75 s on 16 vCPUs (AMD EPYC).", "Our DFT code, r²SCAN single point with band energies (10 atoms, 100 k-points, bands at 4 k-points): 10 s on 4 vCPUs (AMD EPYC).", "Our DFT code, r²SCAN DFPT Γ-point phonons, permittivity and Born charges with their ground state (10 atoms, 84 k-points, further k-points of its own for the field's response): 5 s on one H100 GPU.", "pydefect, finite-size charge corrections, 16 runs: 2 to 4 s each on 4 vCPUs (AMD EPYC), summing to 45 s.", "Its runs, timed or not, include those on the perfect crystal, and the semilocal search for the defect's structures."]}}